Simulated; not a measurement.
{"formula": "VMn2Rh", "space_group": "P4/mmm", "property": "orbital make-up of the electronic states", "method": {"name": "r²SCAN, with Löwdin's projections of the states", "program": "our DFT code", "known_error": "In our tests on 61 crystals, our DFT code and VASP agreed within 0.05 eV on a centre and 1 point on a share nine times in ten, but another choice of orbitals often changes a share by 10 to 60% of itself, and typically moves a centre by 0.1 eV, or by 0.3 for an early metal's d and 0.7 for a metal's p."}, "notes": ["Our DFT code projects the states on free atoms' orbitals, made orthogonal by Löwdin's method, and our own script averages over energy, so counts and shares are approximate.", "A shell's centre is the mean energy of the middle 80% of its filled states, over all its element's atoms, and its marks are the means around their 10% and 90% points. Its count includes its share of the bonds, so a formally empty shell has one too.", "Energies are from the Fermi level, and states are counted down to −12 eV, or −17 for V 3d. A shell may have gaps between its marks, so its centre is a mean and needn't be a level. Weight in a distant band can pull a mark far out, and the centre too.", "Densities of states are of both spins, and are converged to about 5%, except beside narrow peaks and in dips. Those at the Fermi level are averaged over about 0.1 eV, so beside a steep edge they take in its tail.", "The rest of the states lies in shells that aren't named, such as most elements' outer s, or in no orbital, as between the atoms. Most metals' empty p shells aren't projected on, so their neighbours' counts and shares take in part of that weight.", "The remaining notes are on the crystal's structure and ground state.", "r²SCAN can give a metal moments that are too large, or that the real one lacks, and can choose the wrong order.", "r²SCAN's large moments on Mn made several metals' volumes over 5% too large in our tests."], "structure": {"cell": {"a": 4.23, "c": 3.071}, "sites": [["V", "1a", 0, 0, 0], ["Mn", "2e", 0, 0.5, 0.5], ["Rh", "1c", 0.5, 0.5, 0]], "relaxed_in": "r²SCAN", "starting_structure": "a calculated one from the Alexandria database"}, "values": {"filled_shells": {"V 3d": {"electrons_per_atom": 3.9, "centre_eV": -1.59, "lower_mark_eV": -3.6, "upper_mark_eV": -0.4}, "Mn 3d": {"electrons_per_atom": 5.7, "centre_eV": -2.39, "lower_mark_eV": -4.1, "upper_mark_eV": -0.8}, "Rh 4d": {"electrons_per_atom": 8.4, "centre_eV": -2.74, "lower_mark_eV": -4.4, "upper_mark_eV": -0.9}}, "states_at_the_fermi_level_per_eV_per_atom": 0.39, "mean_states_per_eV_per_atom_in_ranges_from_the_fermi_level": {"−1.5 to 0 eV": 1.38, "−0.3 to 0 eV": 0.56, "0 to 0.3 eV": 0.31, "0 to 1.5 eV": 0.32}, "shares_at_the_fermi_level_percent": {"Mn 3d": 29, "Rh 4d": 25, "V 3d": 19, "the rest": 28}, "states_at_the_fermi_level_per_eV_per_atom_of_its_element": {"V 3d": 0.29, "Mn 3d": 0.22, "Rh 4d": 0.38}}, "ground_state": {"method": "r²SCAN", "program": "our DFT code", "energy_above_hull_meV_per_atom": 0, "magnetic_order": "ferrimagnetic"}, "notes_on_the_results": {"notes": ["Within 1.5 eV of the Fermi level the density of states, per eV and atom and averaged over about 0.1 eV, is highest (2.42) at −1.15 eV. It stays above half of that from −1.48 to −0.48 eV. Within 1.5 eV of the Fermi level it is lowest (0.24) at +0.90 eV."]}, "run_times": {"this_property": ["Our DFT code, r²SCAN single point with density of states (4 atoms, 972 k-points, 5,376-point k-mesh for the density of states, spin-polarised): 83 s on 4 vCPUs (Intel Xeon)."]}}